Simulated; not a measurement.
{"formula": "Mn2Ni3Al", "space_group": "P-3m1", "property": "plasma frequency and Fermi velocity", "method": {"name": "r²SCAN", "program": "The DFT code and BoltzTraP2 26.3.1", "known_error": "In our tests on 28 metals, its plasma frequencies missed the measured ones by 13% in the median and were mostly too high, most of all in the magnets Fe and FeSn, at 1.7 and 2.6 times the measured."}, "notes": ["BoltzTraP2 interpolated the bands from 2719 irreducible k-points. The sums over the Fermi surface are at 300 K, without spin–orbit coupling. The plasma frequency is Drude's, unscreened. All electrons are taken to have one mean free path λ, which isn't calculated. Correlations that make electrons heavier are left out.", "These are the figures of the magnetic order that is given, and can change much with that order.", "The remaining notes are on the crystal's structure and ground state.", "r²SCAN can give a metal moments that are too large, or that the real one lacks, and can choose the wrong order.", "r²SCAN's large moments on Mn made several metals' volumes over 5% too large in our tests."], "structure": {"cell": {"a": 4.09, "c": 10.042}, "sites": [["Mn", "1a", 0, 0, 0], ["Mn", "1b", 0, 0, 0.5], ["Mn", "2d", "1/3", "2/3", 0.1688], ["Ni", "2c", 0, 0, 0.2514], ["Ni", "2d", "1/3", "2/3", 0.4179], ["Ni", "2d", "1/3", "2/3", 0.9164], ["Al", "2d", "1/3", "2/3", 0.6657]], "relaxed_in": "r²SCAN", "starting_structure": "a calculated one from the Alexandria database"}, "values": {"plasma_frequency_eV": 5.27, "rms_fermi_velocity_1e5_m_per_s": 4.1, "resistivity_times_mean_free_path_1e-16_ohm_m2": 10.5, "lowest_plasma_frequency_eV": 4.11, "highest_plasma_frequency_eV": 5.77, "resistivity_times_mean_free_path_along_best_axis_1e-16_ohm_m2": 9.4, "resistivity_times_mean_free_path_along_worst_axis_1e-16_ohm_m2": 13.8, "spin_polarisation_of_current_percent": 72}, "ground_state": {"method": "r²SCAN", "program": "dft", "energy_above_hull_meV_per_atom": 11, "magnetic_order": "ferromagnetic"}, "notes_on_the_results": {"notes": ["The plasma frequency is 5.77 eV in the ab plane and 4.11 along c, with a root mean square of 5.27.", "The resistivity times λ is 9.40 × 10⁻¹⁶ Ω m² in the ab plane and 13.8 along c, with a harmonic mean of 10.5.", "The mean plasma frequency is 4.90 eV for the majority spin and 1.96 eV for the minority spin, which add in squares. In these sums the two spins have 0.15 and 0.62 states per eV and atom, with root-mean-square velocities of 8.60 and 1.70 × 10⁵ m/s. With one relaxation time, the current's spin polarisation is 72%, in favour of the majority spin."]}, "run_times": {"this_property": ["r²SCAN single point with band energies, 20 runs (12 atoms, 576 k-points, spin-polarised): from 17 s (bands at 69 k-points) to 37 s (bands at 320 k-points) on 16 vCPUs (AMD EPYC), summing to 8.7 min.", "BoltzTraP2, band interpolation and Boltzmann transport, 5 runs (12 atoms): from 28 s (13 bands, 183 irreducible k-points) to 1.8 min (14 bands, 2,719 irreducible k-points) on 4 vCPUs (AMD EPYC), summing to 3.9 min.", "Together these used 2.6 vCPU-hours."]}}